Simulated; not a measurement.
{"formula": "LiFe2OF5", "space_group": "Pc", "property": "refractive index and optical absorption", "method": {"name": "r²SCAN+U by independent particles, moved to HSE06's gap, without excitons, local fields, phonons or spin–orbit coupling", "program": "dft", "known_error": "We have no test on magnets, and in our tests on 54 other crystals with direct gaps over 1.2 eV, it missed the refractive index measured below the gap by 3% on average."}, "notes": ["In a magnet one shift for all transitions is crude, and those within an ion's own shell, which colour many such crystals, are missing.", "The onsets share the error of HSE06's gap. In our tests on 44 magnetic insulators of 3d metals, HSE06 missed the measured gap, mostly an edge of absorption, by 0.7 eV on average, and was usually too wide.", "Coordinates of k are in the reciprocal axes of the conventional cell.", "The remaining notes are on the crystal's structure and ground state.", "In our tests on five chlorides and bromides, the gap in r²SCAN with a U was up to 1.5 eV too narrow. We have tested no fluoride, whose gap may be several eV too narrow.", "r²SCAN+U can choose the wrong magnetic order, or give one to a crystal that really has none."], "values": {"refractive_index_at_long_wavelengths": 1.7, "electronic_permittivity": 2.87, "refractive_index_at_589_nm": 1.74, "refractive_index_at_589_nm_by_polarisation": {"at 15° from c": 1.66, "along b": 1.75, "at 42° from a": 1.81}, "birefringence_at_long_wavelengths": 0.125, "birefringence_at_589_nm": 0.15, "abbe_number": 22, "onset_of_direct_absorption_at_1_per_μm_eV": 4.44, "onset_above_band_gap_eV": 0.17, "onset_of_direct_absorption_at_10_per_μm_eV": 4.6, "direct_absorption_at_589_nm_per_μm": 0, "efficiency_of_an_ideal_solar_cell_0.5_μm_thick_by_direct_absorption_percent": 0.0}, "structure": {"cell": {"a": 4.654, "b": 4.655, "c": 10.182, "beta": 116.93}, "sites": [["Li", "2a", 0, 0.2477, 0], ["Fe", "2a", 0.2977, 0.2777, 0.3352], ["Fe", "2a", 0.6854, 0.2596, 0.682], ["O", "2a", 0.0188, 0.445, 0.8285], ["F", "2a", 0.3092, 0.0629, 0.506], ["F", "2a", 0.3612, 0.4528, 0.1714], ["F", "2a", 0.6039, 0.0341, 0.826], ["F", "2a", 0.6872, 0.4417, 0.5035], ["F", "2a", 0.96, 0.0551, 0.1702]], "relaxed_in": "r²SCAN+U (U = 2.5 eV on Fe)", "starting_structure": "a calculated one from the Materials Project"}, "ground_state": {"method": "r²SCAN+U", "program": "dft", "energy_above_hull_meV_per_atom": 29, "magnetic_order": "ferrimagnetic"}, "notes_on_the_results": {"notes": ["Every transition is moved up by 1.19 eV, which makes the least direct gap 4.39 eV, as in HSE06. The band gap in HSE06 is 4.27 eV, and without a phonon or the flip of a spin nothing is absorbed between the two.", "The transition across r²SCAN+U's least direct gap, at a point near k = (0.37, 0.39, −0.5), is weak: its Kane energy 2|p|²/m is 0.01 eV, as a mean over polarisations. That is summed over the 2 transitions within about 0.03 eV of the lowest. The first transition at that point whose mean Kane energy is 1 eV or more lies 0.53 eV higher.", "Some polarisation reaches 1 per μm at 4.41 eV, and at 4.51 eV all of them do, a spread of 0.10 eV. The first polarisation lies at 24° from a and the last at 39° from c, 77° apart.", "Up to 11 eV, the mean ε₂, smoothed by 0.1 eV, has peaks of 6.2 at 4.9 eV, 1.5 at 5.8 eV, 4.0 at 6.9 eV and 2.1 at 8.9 eV.", "The remaining notes are on the crystal's structure and ground state.", "Its opposed Fe moments are equal, as in an antiferromagnet, and it counts as ferrimagnetic only because no symmetry relates their sites."]}, "run_times": {"this_property": ["HSE06 single point with band energies (18 atoms, 24 k-points, bands at 6 k-points, spin-polarised): 51 s on 16 vCPUs (Intel Xeon).", "r²SCAN+U single point with independent-particle optics (18 atoms, 196 k-points, 98-point k-mesh for the optics, 143 bands, k·p interpolation between the k-points, spin-polarised): 88 s on 16 vCPUs (Intel Xeon).", "r²SCAN+U single point with independent-particle optics (18 atoms, 196 k-points, 1 k-point for the optics, 47 empty bands, spin-polarised): 91 s on 16 vCPUs (Intel Xeon).", "Together these used 61 vCPU-minutes."]}}